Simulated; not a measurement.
{"formula": "Sr2Mg5Ga3", "space_group": "Cmc2_1", "property": "plasma frequency and Fermi velocity", "method": {"name": "r²SCAN", "program": "The DFT code and BoltzTraP2 26.3.1", "known_error": "In our tests on 28 metals, its plasma frequencies missed the measured ones by 13% in the median and were mostly too high, most of all in the magnets Fe and FeSn, at 1.7 and 2.6 times the measured."}, "notes": ["BoltzTraP2 interpolated the bands from 3970 irreducible k-points. The sums over the Fermi surface are at 300 K, without spin–orbit coupling. The plasma frequency is Drude's, unscreened. All electrons are taken to have one mean free path λ, which isn't calculated. Correlations that make electrons heavier are left out."], "values": {"plasma_frequency_eV": 2.83, "rms_fermi_velocity_1e5_m_per_s": 4.39, "resistivity_times_mean_free_path_1e-16_ohm_m2": 28.5, "lowest_plasma_frequency_eV": 1.48, "highest_plasma_frequency_eV": 3.85, "resistivity_times_mean_free_path_along_best_axis_1e-16_ohm_m2": 15.6, "resistivity_times_mean_free_path_along_worst_axis_1e-16_ohm_m2": 96.3}, "structure": {"cell": {"a": 4.666, "b": 27.864, "c": 7.552}, "sites": [["Sr", "4a", 0, 0.0201, 0], ["Sr", "4a", 0, 0.3235, 0.0414], ["Mg", "4a", 0, 0.0973, 0.3585], ["Mg", "4a", 0, 0.2072, 0.846], ["Mg", "4a", 0, 0.2095, 0.2331], ["Mg", "4a", 0, 0.3714, 0.5228], ["Mg", "4a", 0, 0.4424, 0.1694], ["Ga", "4a", 0, 0.1111, 0.7361], ["Ga", "4a", 0, 0.2683, 0.5413], ["Ga", "4a", 0, 0.4526, 0.7866]], "relaxed_in": "r²SCAN", "starting_structure": "a calculated one from the Alexandria database"}, "ground_state": {"method": "r²SCAN", "program": "dft", "energy_above_hull_meV_per_atom": 42, "magnetic_order": "none"}, "notes_on_the_results": {"notes": ["The plasma frequency is 3.85 eV along a, 2.64 along c and 1.48 along b, with a root mean square of 2.83. On their own k-mesh, these sums have 0.39 states per eV and atom at the Fermi level.", "The resistivity times λ is 15.6 × 10⁻¹⁶ Ω m² along a, 32.3 along c and 96.3 along b, with a harmonic mean of 28.5."]}, "run_times": {"this_property": ["r²SCAN single point with band energies, 13 runs (20 atoms, 120 k-points): from 25 s (bands at 40 k-points) to 4.1 min (bands at 1,410 k-points) on 16 vCPUs, summing to 26 min.", "BoltzTraP2, band interpolation and Boltzmann transport, 5 runs (20 atoms, 10 bands): from 2 s (40 irreducible k-points) to 12 s (1,410 irreducible k-points) on 4 vCPUs (Intel Xeon), summing to 27 s.", "BoltzTraP2, band interpolation and Boltzmann transport (20 atoms, 10 bands, 3,970 irreducible k-points): 73 s on 32 vCPUs (AMD EPYC).", "Together these used 7.7 vCPU-hours."]}}